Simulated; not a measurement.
{"series": "Knocking atoms off bare Cu(110), then modified (added Cl: 8 in the cell, or 11.2 per nm²), along the normal", "what_changes": "the kicked atoms", "about": "These values are gathered from the members' own records, and the series may have further members that aren't given here. A pair of members is compared in the methods that have both. The methods disagree on it if two put it in opposite orders, each by more than any stated margin, and it's otherwise too close to tell if one is within that margin. Signs are counted likewise. A percentage is null where the mean size is within the margin. Agreement between methods doesn't show that they're right.", "quantities": [{"quantity": "the least kick that takes it off, in eV", "methods_and_checks": ["Molecular dynamics in r²SCAN in VASP, on few k-points, with each threshold found to within 3%. Where surfaces are compared, each has one site, chosen for its few bonds to the host, and beside a foreign atom if any is. It needn't be the easiest site. A group's atoms all get the same velocity, and the threshold for a recoil of just one of them could be quite different. A sample was searched again in other functionals. Three thresholds in r²SCAN were checked against electron-beam damage. A threshold's largest part is the energy to free an atom, which was checked by 24 elements' cohesive energies, without zero-point or spin–orbit terms. In r²SCAN those are a mean of 0.36 eV (6%) off, and the differences between elements 0.51 eV (25%), of which 94% have the right sign. The three thresholds meet the marks that were set beforehand, but those differences miss theirs, of 20%, so a comparison between elemental solids is rough."], "members": [{"member": "Cl from atom 66, with 2 bonds to Cu", "r²SCAN": 4.61}, {"member": "Cu from atom 58, with 6 bonds to Cl and Cu", "note": "CuCl leaves.", "r²SCAN": 4.73}, {"member": "CuCl from atom 58, with 6 bonds to Cl and Cu", "note": "CuCl₂ leaves. Its own record lists doubts.", "r²SCAN": 4.08}]}, {"quantity": "the frozen removal energy, in eV", "methods_and_checks": ["In VASP, on few k-points. The energy to take the kicked atoms far away with every atom frozen, theirs and the slab's, as single points on the r²SCAN structure. The slab and the free atoms are each neutral, and each the lowest that a few starting spins led to. The other methods start from r²SCAN's electronic states, and only rVV10 has long-range dispersion. Nothing relaxes, so it's more than a desorption energy. It can't be measured."], "members": [{"member": "Cl from atom 66, with 2 bonds to Cu", "r²SCAN": 3.52, "r²SCAN+rVV10": 3.67, "PBEsol": 3.77, "RPBE": 3.0}, {"member": "Cu from atom 58, with 6 bonds to Cl and Cu", "r²SCAN": 5.15, "r²SCAN+rVV10": 5.36, "PBEsol": 5.24, "RPBE": 3.89}, {"member": "CuCl from atom 58, with 6 bonds to Cl and Cu", "note": "Its own record lists doubts.", "r²SCAN": 3.41, "r²SCAN+rVV10": 3.74, "PBEsol": 3.55, "RPBE": 2.1}], "agreement": {"margin": 0.1, "all methods": {"on_each_member's_sign": {"agree": 3, "disagree": 0}, "on_each_pair's_order": {"agree": 2, "disagree": 0, "too_close_to_tell": 1}}, "r²SCAN+rVV10 against r²SCAN": {"on_each_member's_sign": {"agree": 3, "disagree": 0}, "on_each_pair's_order": {"agree": 2, "disagree": 0, "too_close_to_tell": 1}, "mean_difference": 0.23, "mean_absolute_difference_as_percent_of_the_mean_size": 5.7, "mean_absolute_difference_in_changes_between_members_as_percent_of_their_mean_size": 10.3}, "PBEsol against r²SCAN": {"on_each_member's_sign": {"agree": 3, "disagree": 0}, "on_each_pair's_order": {"agree": 3, "disagree": 0}, "mean_difference": 0.16, "mean_absolute_difference_as_percent_of_the_mean_size": 4.0, "mean_absolute_difference_in_changes_between_members_as_percent_of_their_mean_size": 9.2}, "RPBE against r²SCAN": {"on_each_member's_sign": {"agree": 3, "disagree": 0}, "on_each_pair's_order": {"agree": 3, "disagree": 0}, "mean_difference": -1.03, "mean_absolute_difference_as_percent_of_the_mean_size": 25.6, "mean_absolute_difference_in_changes_between_members_as_percent_of_their_mean_size": 45.4}}}]}